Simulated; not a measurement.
{"formula": "PrMg2Cu9", "space_group": "P6_3/mmc", "property": "Bader charges", "method": {"name": "r²SCAN, with Bader's analysis of the density", "program": "our DFT code", "known_error": "In our tests on ten compounds of lanthanides with 4f in the core, our DFT code's charge on the lanthanide was 0.03 to 0.08 e higher than VASP's, and no other element's differed by more."}, "notes": ["Sites are numbered by element in the order of the structure's list, and are given only where an element's atoms differ by 0.05 e or more.", "A Bader charge is not an oxidation state: in a salt it's usually smaller, and in an alloy it also counts how the atoms share the space.", "Our own script averages the atoms' charges, and gives any maximum of the density on a bond between two like atoms of a non-metal or metalloid to those atoms.", "Electrons between the atoms, as in an electride, count as an atom's unless the density has a maximum there.", "The remaining notes are on the crystal's structure and ground state.", "Pr is calculated as trivalent, with its 4f electrons held in the core, so their moment and levels are left out. Its PAW file is pslibrary's, regenerated with an added f projector that was set by agreement with VASP."], "structure": {"cell": {"a": 5.024, "c": 16.037}, "sites": [["Pr", "2c", "1/3", "2/3", 0.25], ["Mg", "4f", "1/3", "2/3", 0.0308], ["Cu", "2a", 0, 0, 0], ["Cu", "2b", 0, 0, 0.25], ["Cu", "2d", "1/3", "2/3", 0.75], ["Cu", "12k", 0.1678, 0.3356, 0.6223]], "relaxed_in": "r²SCAN", "starting_structure": "a calculated one from the Materials Project"}, "values": {"mean_charges_e": {"Pr": 1.48, "Mg": 1.55, "Cu": -0.51}, "charges_of_unlike_sites_e": {"Cu1": -0.71, "Cu2": -0.31, "Cu3": -0.31, "Cu4": -0.54}, "mean_basin_volumes_Å3": {"Pr": 19.2, "Mg": 6.4, "Cu": 15.9}}, "ground_state": {"method": "r²SCAN", "program": "our DFT code", "energy_above_hull_meV_per_atom": 0, "magnetic_order_without_4f_moments": "none"}, "run_times": {"this_property": ["Our DFT code, r²SCAN single point with Bader charges (24 atoms, 300 k-points): 20 s on 16 vCPUs (AMD EPYC)."]}}